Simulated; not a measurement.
{"formula": "SrCuInS3", "space_group": "Cmcm", "property": "band gap", "method": {"name": "HSE06, without phonons or spin–orbit coupling, but for the values that name the coupling", "program": "dft", "known_error": "In our tests on 80 compounds of Cu or Ag, HSE06 missed the measured gap by 0.35 eV on average, and was usually too narrow."}, "structure": {"cell": {"a": 3.885, "b": 12.724, "c": 10.121}, "sites": [["Sr", "4c", 0, 0.2516, 0.25], ["Cu", "4c", 0, 0.534, 0.25], ["In", "4a", 0, 0, 0], ["S", "4c", 0, 0.9277, 0.25], ["S", "8f", 0, 0.3659, 0.5573]], "relaxed_in": "r²SCAN", "starting_structure": "a calculated one from the Alexandria database"}, "values": {"band_gap_eV": 1.58, "gap_type": "direct", "valence_top_at": "Γ", "conduction_bottom_at": "Γ", "least_direct_gap_eV": 1.58, "band_gap_with_spin_orbit_eV": 1.58}, "ground_state": {"method": "r²SCAN", "program": "dft", "energy_above_hull_meV_per_atom": 79, "band_gap_eV": 0.84, "magnetic_order": "none"}, "notes_on_the_results": {"notes": ["Spin–orbit coupling doesn't change the gap in r²SCAN on this structure, and so is taken not to change HSE06's."]}, "run_times": {"this_property": ["HSE06 single point with band energies (12 atoms, 96 k-points, bands at 2 k-points): 19 s on 16 vCPUs (AMD EPYC).", "r²SCAN+SOC single point with band energies (12 atoms, 80 k-points, with a search for the band edges over many further k-points): 24 s on 16 vCPUs (Intel Xeon).", "Together these used 11 vCPU-minutes.", "Of these, the runs added for a study of the band edges with spin–orbit coupling (methods run: r²SCAN+SOC) used 6.4 vCPU-minutes.", "A calculation may also rest on runs that weren't added for it."]}}